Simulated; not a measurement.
{"formula": "ZnNiP2O7", "space_group": "P-1", "property": "orbital make-up of the electronic states", "method": {"name": "r²SCAN+U (U = 2.4 eV on Ni), with Löwdin's projections of the states", "program": "our DFT code", "known_error": "In our tests on eleven compounds of Cr to Ni, VASP's U, which acts on other orbitals than our DFT code's, gave the d states 1 to 9 points more of the valence edge, in one made the lowest empty state another band's, and moved the d states' centre up by up to 0.4 eV and the anion's p down by up to 0.6 in the five where those were compared, while another choice of orbitals often changes a share by 10 to 60% of itself."}, "notes": ["Our DFT code projects the states on free atoms' orbitals, made orthogonal by Löwdin's method, and our own script averages over energy, so counts and shares are approximate.", "A shell's centre is the mean energy of the middle 80% of its filled states, over all its element's atoms, and its marks are the means around their 10% and 90% points. Its count includes its share of the bonds, so a formally empty shell has one too.", "What a shell has below the lowest energy that is counted, as in the 2s bands of N, O and F, is left out, so its count can be short.", "In our tests against measurement (in arXiv:1505.05245 and arXiv:2007.11150), r²SCAN put the d states of Zn and Cd 1.6 to 3.2 eV too high.", "Energies are from the valence-band top, and states are counted down to −12 eV, or −17 for Zn 3d. A shell may have gaps between its marks, so its centre is a mean and needn't be a level. Weight in a distant band can pull a mark far out, and the centre too.", "The U lowers the filled states of the shell that it acts on and raises the empty ones, so these figures depend on its size.", "The shares of the highest filled and the lowest empty state are means over any states that are degenerate with them. Those within 0.3 eV can differ, since a flatter band nearby can outweigh that state.", "The rest of the states lies in shells that aren't named, such as most elements' outer s, or in no orbital, as between the atoms. Most metals' empty p shells aren't projected on, so their neighbours' counts and shares take in part of that weight.", "The remaining notes are on the crystal's structure and ground state.", "In our tests on oxides of divalent Mn or Ni, the gap in r²SCAN with a U was mostly too narrow, by up to 1.8 eV.", "r²SCAN+U can choose the wrong magnetic order, or give one to a crystal that really has none."], "caution": "The crystal's structure or ground state is in some doubt; see the notes after the results.", "values": {"filled_shells": {"Zn 3d": {"electrons_per_atom": 10.0, "centre_eV": -3.93, "lower_mark_eV": -5.4, "upper_mark_eV": -2.0}, "Ni 3d": {"electrons_per_atom": 8.2, "centre_eV": -2.49, "lower_mark_eV": -5.2, "upper_mark_eV": -0.8}, "P 3p": {"electrons_per_atom": 1.1, "centre_eV": -5.78, "lower_mark_eV": -9.7, "upper_mark_eV": -2.3}, "O 2p": {"electrons_per_atom": 5.1, "centre_eV": -3.33, "lower_mark_eV": -7.3, "upper_mark_eV": -0.7}}, "shares_within_0.3_eV_of_the_valence_band_top_percent": {"O 2p": 77, "Ni 3d": 18, "Zn 3d": 3, "the rest": 2}, "shares_within_0.3_eV_of_the_conduction_band_bottom_percent": {"Ni 3d": 88, "O 2p": 6, "P 3p": 1, "the rest": 5}, "shares_of_the_highest_filled_state_percent": {"O 2p": 79, "Ni 3d": 15, "Zn 3d": 4, "P 3p": 1, "the rest": 2}, "shares_of_the_lowest_empty_state_percent": {"Ni 3d": 89, "O 2p": 5, "P 3p": 1, "the rest": 5}}, "structure": {"cell": {"a": 5.489, "b": 6.316, "c": 7.317, "alpha": 82.45, "beta": 87.28, "gamma": 71.86}, "sites": [["Zn", "2i", 0.1785, 0.3452, 0.3424], ["Ni", "2i", 0.2354, 0.8379, 0.8037], ["P", "2i", 0.2699, 0.8046, 0.3901], ["P", "2i", 0.3083, 0.3134, 0.9058], ["O", "2i", 0.1098, 0.0463, 0.3272], ["O", "2i", 0.1099, 0.6457, 0.4289], ["O", "2i", 0.1395, 0.5494, 0.8334], ["O", "2i", 0.1902, 0.1324, 0.889], ["O", "2i", 0.4058, 0.3082, 0.0993], ["O", "2i", 0.4383, 0.7225, 0.2179], ["O", "2i", 0.438, 0.7923, 0.5545]], "relaxed_in": "r²SCAN+U (U = 2.4 eV on Ni)", "starting_structure": "a calculated one from the Materials Project"}, "ground_state": {"method": "r²SCAN+U", "program": "our DFT code", "energy_above_hull_meV_per_atom": 16, "magnetic_order": "antiferromagnetic"}, "notes_on_the_results": {"notes": ["The remaining notes are on the crystal's structure and ground state.", "The crystal lies 16 meV per atom above another structure of this formula, one from the Materials Project in space group P2_1/c."]}, "run_times": {"this_property": ["Our DFT code, r²SCAN+U single point with density of states (44 atoms, 45 k-points, 462-point k-mesh for the density of states, spin-polarised): 6.9 min on 16 vCPUs (AMD EPYC)."]}}